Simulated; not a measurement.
{"material": "amorphous SiO₂/largely crystalline HfO₂ with an oxide layer of 75% Dy and 25% Lu", "family": "dipole layers between amorphous silica and largely crystalline hafnia", "design": {"dopant": "Dy", "codopant": "Lu", "share": 25}, "added_cations_1e14_per_cm2": {"Dy": 5.44, "Lu": 1.81}, "method": "Learned potentials made this structure. NEP89 quenched the two films, and PET-MAD relaxed them, and then, with every mass set to 25 u, melted the middle of the stack at 5000 K, held it at 3200 K for 4.5 ps, cooled it to 1400 K in 9 ps and then to 100 K, and relaxed it. r²SCAN in our DFT code at 500 eV (PAW, Γ point, dipole correction) then relaxed it for up to 12 steps, towards 0.12 eV/Å. Atoms tagged 0 stayed where the potentials put them, and those tagged 2 moved as one body. The undoped stacks' and crystalline oxides' values were calculated beforehand in our DFT code, with the same PAW files. A threshold shift is the vacuum step of a blank, which is the same stack with a layer of HfO₂, less this stack's. The learned potential is poor for open 4f shells, so it melted Y in place of Dy, and only the DFT relaxation tells the two apart. There Dy is trivalent, with its 4f electrons held in the core, so their levels are left out of the gap.", "check_against_measurements": "This method missed its check: for six elements, differences between mean shifts were 0.32 V off, where 0.25 was allowed and predicting no change gives 0.44. That supports a large change's direction, and not its size. The other quantities are unchecked. Measured with Dy alone, in other stacks: about −0.25 V from a 1 nm cap, of which an unknown share reached the interface (Van Elshocht et al., Journal of Vacuum Science and Technology B 27, 209, 2009). No measured shift was compared for Lu.", "limits": "There is no silicon channel, gate metal or fixed charge, and the layer was put at the interface by hand. The potentials have no explicit long-range electrostatics. PET-MAD's energies favour large dipoles more than r²SCAN's do, so it probably exaggerates differences between layers. The slab's free faces can set its gap. The melt's height is fixed by an assumed volume for each oxide, which the added thickness mostly repeats.", "note": "This is one small glass. Its step scatters from glass to glass by 0.6 to 1.2 V, depending on the layer, so only the mean of many is a prediction. A state's shares are as our DFT code divides it among the atoms, and another division would give other shares.", "caution": "Some of these results are doubtful; see the notes after them.", "zero_of_the_shifts": "The blank only adds HfO₂ to HfO₂, which should shift nothing, yet its vacuum step lies 0.26 ± 0.05 V from that of the stack with no layer, for an unknown cause. So the zero of these shifts is unsure by about that much, and those from the blank were mostly more negative than the measured ones.", "threshold_shift_of_all_cells_V": {"mean": -0.38, "standard_error": 0.07, "cells": 128, "mean_from_the_stack_with_no_layer": -0.116}, "r2SCAN": {"vacuum_step_hafnia_less_silica_eV": -1.434, "slab_gap_eV": 4.129, "highest_filled_state_shares": {"Si": 0.0, "O": 0.94, "Hf": 0.03, "Dy": 0.02, "Lu": 0.01}, "lowest_empty_state_shares": {"Si": 0.0, "O": 0.42, "Hf": 0.55, "Dy": 0.03, "Lu": 0.0}, "threshold_shift_V": -0.349, "largest_force_left_eV_per_angstrom": 0.059, "dopants": {"Dy": {"effective_coordination_number": 5.73, "oxygen_bond_angstrom": 2.31, "share_of_its_oxygens_on_Si": 0.36, "share_of_its_oxygens_on_Hf": 0.64}, "Lu": {"effective_coordination_number": 5.32, "oxygen_bond_angstrom": 2.195, "share_of_its_oxygens_on_Si": 0.5, "share_of_its_oxygens_on_Hf": 0.6}}, "Si_O_Si_bridges": 42, "oxygens_on_one_Si": 12, "O_O_bonds": 0}, "structure_from_the_learned_potentials": {"cell_angstrom": [10.5, 10.5, 29.0], "elements": "Si Si Si O O Si O Si O O O O O Si O Si O Si O O O Si O O Si O O O O O Si Si Si O Si Si O Si O O O O Si O Si O O O O O Si Si O O O Si Si O O O Si O O Si O O O O O O O O O O Hf O Hf Hf Hf O O Hf O O O O O O Hf Hf O Hf Hf O O Hf Hf O O Hf Hf Hf O O O Hf O Hf O Hf Hf O O O O O Hf O O Hf O O O O O O O O O O Hf O O O O O Hf O O Hf O O O Hf O O Dy Dy O O O O O Dy O O Lu Dy Lu Dy O O O Dy", "tags": "01111111100001010101110111110010001100111110011111000000000100001001011121112222112112211221212212122121211122121112112211112121121122212122222111111111111111111111", "positions_angstrom": [[6.223, 4.49, 6.519], [6.232, 4.182, 9.63], [8.486, 2.488, 10.651], [2.496, 3.036, 10.966], [10.362, 8.029, 11.0], [1.703, 4.466, 10.976], [1.088, 4.776, 9.486], [1.108, 8.021, 14.575], [4.939, 8.53, 15.118], [4.187, 0.811, 5.868], [7.568, 8.087, 5.97], [6.368, 3.982, 8.047], [7.666, 4.291, 5.771], [5.263, 7.946, 13.646], [9.73, 7.758, 7.451], [4.084, 2.691, 10.995], [4.166, 2.169, 8.063], [3.974, 2.129, 13.865], [9.373, 4.705, 7.705], [8.741, 2.081, 12.198], [0.386, 1.205, 13.67], [1.566, 0.254, 13.067], [4.89, 8.663, 6.323], [1.571, 9.455, 14.063], [7.054, 9.212, 11.838], [6.846, 5.648, 9.874], [6.895, 10.374, 10.754], [5.696, 9.206, 12.697], [3.679, 10.112, 8.162], [10.27, 10.38, 7.179], [7.484, 0.132, 9.262], [9.988, 9.17, 8.193], [6.169, 7.696, 6.779], [6.127, 0.39, 8.344], [6.327, 7.154, 9.859], [3.505, 7.08, 11.336], [9.416, 6.224, 5.422], [9.2, 7.764, 5.916], [9.608, 3.486, 10.066], [2.82, 5.609, 11.4], [3.033, 0.891, 13.314], [0.726, 4.458, 12.259], [1.11, 8.901, 10.519], [8.571, 9.499, 8.87], [10.389, 3.931, 8.718], [4.819, 7.162, 10.408], [8.441, 1.406, 9.448], [7.053, 3.203, 10.591], [2.547, 8.191, 10.741], [10.065, 7.265, 17.661], [9.216, 4.729, 6.075], [3.746, 9.859, 6.542], [6.428, 7.874, 8.403], [5.076, 3.48, 5.913], [2.205, 9.547, 6.001], [0.645, 10.102, 5.846], [0.906, 2.618, 6.176], [0.977, 9.071, 8.813], [0.717, 1.18, 5.374], [4.729, 3.929, 10.143], [3.995, 2.358, 6.442], [5.842, 6.102, 6.481], [2.51, 2.918, 6.05], [4.596, 0.791, 8.825], [4.369, 1.197, 10.361], [0.59, 2.769, 7.796], [10.373, 3.712, 5.499], [1.239, 10.258, 11.513], [10.183, 8.895, 5.15], [7.3, 7.834, 10.989], [4.698, 2.662, 12.486], [3.921, 7.294, 12.918], [9.736, 4.728, 22.027], [7.449, 0.221, 15.452], [6.895, 2.404, 15.845], [4.574, 5.89, 20.212], [0.987, 0.593, 22.32], [6.236, 8.501, 23.417], [2.732, 3.255, 23.42], [6.236, 9.975, 22.028], [4.555, 5.866, 15.306], [9.664, 0.39, 19.443], [6.236, 2.003, 21.835], [9.62, 4.537, 17.629], [10.044, 8.066, 15.118], [4.484, 1.958, 23.792], [0.986, 1.963, 23.793], [2.357, 1.357, 18.095], [6.141, 1.827, 19.582], [9.736, 3.257, 23.42], [2.737, 9.978, 22.034], [10.026, 7.391, 19.62], [6.233, 3.253, 23.419], [0.971, 6.94, 13.377], [0.986, 7.211, 23.793], [9.739, 8.506, 23.421], [2.815, 9.971, 19.021], [2.736, 2.005, 21.834], [0.951, 6.011, 20.224], [4.486, 0.591, 22.319], [4.484, 5.84, 22.313], [3.963, 7.283, 16.643], [6.239, 7.251, 21.83], [1.435, 8.503, 19.403], [7.982, 1.958, 23.791], [6.618, 5.516, 15.145], [6.956, 3.728, 14.367], [9.776, 5.963, 16.129], [7.987, 7.208, 23.786], [0.985, 5.844, 22.317], [9.415, 4.092, 19.517], [0.982, 4.405, 23.846], [7.099, 3.679, 19.505], [0.934, 3.495, 19.457], [4.392, 3.279, 19.244], [4.484, 4.399, 23.841], [2.552, 2.45, 19.714], [2.141, 7.269, 15.578], [9.742, 2.007, 21.836], [2.737, 8.504, 23.419], [9.998, 0.15, 17.508], [0.605, 4.478, 15.384], [3.604, 9.317, 17.296], [7.753, 0.731, 20.21], [7.984, 4.401, 23.842], [8.486, 5.977, 19.999], [9.738, 9.978, 22.033], [6.607, 9.195, 17.755], [2.952, 6.155, 17.926], [6.235, 4.725, 22.028], [2.785, 6.88, 19.725], [4.318, 0.75, 20.083], [4.487, 7.206, 23.786], [2.735, 7.255, 21.833], [9.746, 7.257, 21.834], [8.832, 8.975, 19.376], [7.985, 5.84, 22.315], [1.106, 0.638, 20.194], [2.733, 4.727, 22.031], [7.986, 0.59, 22.32], [4.488, 9.648, 23.844], [7.984, 9.65, 23.845], [0.988, 9.653, 23.85], [5.603, 4.774, 18.666], [5.102, 1.609, 14.969], [9.278, 2.244, 18.744], [6.177, 8.057, 19.526], [8.602, 8.958, 16.916], [6.505, 6.913, 13.631], [8.361, 9.321, 12.79], [3.06, 3.304, 14.436], [8.999, 2.346, 15.456], [7.877, 6.608, 16.287], [0.12, 2.44, 17.008], [6.148, 1.509, 17.631], [8.937, 5.561, 14.172], [5.41, 10.271, 16.366], [9.348, 7.246, 12.724], [8.84, 0.631, 13.831], [2.469, 5.319, 14.197], [5.577, 6.675, 17.904], [6.298, 4.154, 16.836], [4.074, 8.523, 19.752], [9.833, 3.639, 13.695]]}, "structure_after_r2SCAN": {"cell_angstrom": [10.5, 10.5, 29.0], "elements": "Si Si Si O O Si O Si O O O O O Si O Si O Si O O O Si O O Si O O O O O Si Si Si O Si Si O Si O O O O Si O Si O O O O O Si Si O O O Si Si O O O Si O O Si O O O O O O O O O O Hf O Hf Hf Hf O O Hf O O O O O O Hf Hf O Hf Hf O O Hf Hf O O Hf Hf Hf O O O Hf O Hf O Hf Hf O O O O O Hf O O Hf O O O O O O O O O O Hf O O O O O Hf O O Hf O O O Hf O O Dy Dy O O O O O Dy O O Lu Dy Lu Dy O O O Dy", "tags": "01111111100001010101110111110010001100111110011111000000000100001001011121112222112112211221212212122121211122121112112211112121121122212122222111111111111111111111", "positions_angstrom": [[6.223, 4.49, 6.519], [6.276, 4.176, 9.63], [8.506, 2.412, 10.569], [2.471, 2.941, 10.703], [10.255, 8.231, 10.97], [1.683, 4.349, 10.906], [1.048, 4.817, 9.472], [1.043, 7.955, 14.233], [4.913, 8.475, 14.873], [4.187, 0.811, 5.868], [7.568, 8.087, 5.97], [6.368, 3.982, 8.047], [7.666, 4.291, 5.771], [5.178, 7.91, 13.392], [9.73, 7.758, 7.451], [4.064, 2.72, 10.899], [4.166, 2.169, 8.063], [3.912, 2.15, 13.766], [9.373, 4.705, 7.705], [8.811, 1.912, 12.073], [0.542, 0.989, 13.611], [1.724, 0.141, 12.921], [4.89, 8.663, 6.323], [1.847, 9.241, 13.751], [6.929, 9.295, 11.731], [6.905, 5.641, 9.89], [6.932, 10.505, 10.706], [5.499, 9.208, 12.446], [3.679, 10.112, 8.162], [10.27, 10.38, 7.179], [7.503, 0.159, 9.197], [9.988, 9.17, 8.193], [6.169, 7.696, 6.779], [6.127, 0.39, 8.344], [6.299, 7.118, 9.823], [3.446, 6.938, 11.205], [9.416, 6.224, 5.422], [9.2, 7.764, 5.916], [9.628, 3.461, 10.069], [2.821, 5.449, 11.374], [3.159, 0.836, 13.159], [0.801, 4.234, 12.243], [1.112, 8.894, 10.464], [8.571, 9.499, 8.87], [10.389, 3.931, 8.718], [4.764, 7.028, 10.28], [8.45, 1.451, 9.273], [7.09, 3.178, 10.586], [2.42, 7.96, 10.595], [10.016, 7.338, 17.254], [9.216, 4.729, 6.075], [3.746, 9.859, 6.542], [6.428, 7.874, 8.403], [5.076, 3.48, 5.913], [2.205, 9.547, 6.001], [0.645, 10.102, 5.846], [0.906, 2.618, 6.176], [0.977, 9.071, 8.813], [0.717, 1.18, 5.374], [4.758, 3.952, 10.09], [3.995, 2.358, 6.442], [5.842, 6.102, 6.481], [2.51, 2.918, 6.05], [4.596, 0.791, 8.825], [4.436, 1.212, 10.364], [0.59, 2.769, 7.796], [10.373, 3.712, 5.499], [1.438, 10.257, 11.346], [10.183, 8.895, 5.15], [7.224, 7.915, 10.894], [4.532, 2.877, 12.432], [3.827, 7.242, 12.756], [9.585, 4.73, 21.59], [7.405, 0.195, 15.242], [6.928, 2.362, 15.557], [4.452, 5.91, 19.793], [0.836, 0.595, 21.883], [6.085, 8.503, 22.98], [2.581, 3.257, 22.982], [6.085, 9.977, 21.591], [4.492, 5.809, 14.966], [9.535, 0.409, 18.992], [6.084, 2.005, 21.397], [9.446, 4.597, 17.247], [9.972, 8.307, 14.659], [4.333, 1.96, 23.355], [0.835, 1.965, 23.355], [2.251, 1.362, 17.642], [6.007, 1.819, 19.198], [9.584, 3.259, 22.982], [2.586, 9.98, 21.597], [9.879, 7.401, 19.205], [6.082, 3.256, 22.982], [0.784, 6.807, 13.127], [0.835, 7.213, 23.356], [9.588, 8.508, 22.984], [2.654, 9.941, 18.588], [2.585, 2.007, 21.397], [0.787, 5.975, 19.788], [4.334, 0.593, 21.882], [4.332, 5.842, 21.876], [3.844, 7.21, 16.262], [6.088, 7.254, 21.393], [1.286, 8.479, 19.01], [7.83, 1.96, 23.354], [6.6, 5.509, 14.853], [7.086, 3.719, 14.077], [9.745, 5.987, 15.817], [7.836, 7.21, 23.349], [0.834, 5.847, 21.88], [9.261, 4.084, 19.097], [0.831, 4.407, 23.409], [6.996, 3.664, 19.123], [0.842, 3.463, 18.885], [4.283, 3.282, 18.843], [4.333, 4.402, 23.403], [2.452, 2.434, 19.267], [1.922, 7.104, 15.319], [9.591, 2.01, 21.399], [2.585, 8.506, 22.982], [9.927, 0.113, 17.109], [0.462, 4.396, 15.118], [3.433, 9.282, 16.876], [7.624, 0.736, 19.787], [7.833, 4.403, 23.405], [8.312, 5.987, 19.569], [9.587, 9.98, 21.596], [6.447, 9.22, 17.436], [2.866, 6.044, 17.559], [6.084, 4.727, 21.59], [2.632, 6.86, 19.3], [4.154, 0.752, 19.654], [4.336, 7.208, 23.349], [2.583, 7.257, 21.395], [9.595, 7.259, 21.396], [8.7, 8.982, 18.95], [7.833, 5.842, 21.878], [0.976, 0.646, 19.751], [2.582, 4.73, 21.594], [7.834, 0.592, 21.882], [4.337, 9.65, 23.407], [7.833, 9.652, 23.408], [0.837, 9.656, 23.412], [5.498, 4.764, 18.281], [5.144, 1.633, 14.717], [9.164, 2.256, 18.29], [6.018, 8.02, 19.136], [8.436, 8.955, 16.565], [6.446, 6.909, 13.334], [8.159, 9.338, 12.752], [2.927, 3.16, 14.493], [9.018, 2.276, 15.169], [7.827, 6.687, 15.965], [0.22, 2.493, 16.654], [6.057, 1.513, 17.277], [8.82, 5.618, 13.935], [5.282, 10.278, 16.048], [9.136, 7.34, 12.553], [9.022, 0.482, 13.782], [2.293, 5.144, 13.944], [5.465, 6.658, 17.494], [6.266, 4.15, 16.483], [3.912, 8.51, 19.322], [9.553, 3.65, 13.47]]}, "notes_on_the_results": {"known_limit": "Where our DFT code holds a lanthanide's 4f shell in the core, it uses pslibrary's PAW files with an added f projector. That projector was set by agreement with VASP, so a repeat in VASP isn't wholly independent. "}, "run_times": ["melt and quench of 2 cells with the learned potential PET-MAD, 64 runs (164 atoms): 1,991 to 6,834 s each on 4 vCPUs (AMD EPYC, Intel Xeon).", "r²SCAN relaxation in our DFT code, 128 runs (164 atoms): 151 to 884 s each on 16 vCPUs (AMD EPYC, Intel Xeon).", "HSE06 single point in our DFT code, 4 runs (164 atoms): 485 to 964 s each on 16 vCPUs (AMD EPYC, Intel Xeon)."]}